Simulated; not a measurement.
{"formula": "AuGaSe2", "space_group": "C2", "property": "electric field gradients and quadrupole couplings", "method": {"name": "r²SCAN+rVV10", "program": "dft", "known_error": "These runs use's own PAW data, which differ from the ground state's."}, "notes": ["The gradients are for atoms at rest. Vzz is the tensor's principal value of largest size. A coupling is the size of eQVzz/h, for the isotope's tabulated quadrupole moment Q (Stone, IAEA, INDC(NDS)-0833, 2021). A site's number counts its element's sites in the structure's order.", "Spin–orbit coupling is left out, which can move the gradients at and beside Au. In our tests it moved some heavy elements' by next to nothing, and Bi's in Bi₂Se₃ by over half.", "The remaining notes are on the crystal's structure and ground state.", "The gap in r²SCAN+rVV10 is typically 20 to 30% too narrow, by our tests."], "caution": "The crystal's structure or ground state is in some doubt; see the notes after the results.", "structure": {"cell": {"a": 11.669, "b": 6.459, "c": 6.272, "beta": 121.1}, "sites": [["Au", "4c", 0.1352, 0, 0.215], ["Ga", "4c", 0.1379, 0.3879, 0.0071], ["Se", "4c", 0.094, 0.3368, 0.3508], ["Se", "4c", 0.1515, 0.7601, 0.926]], "relaxed_in": "r²SCAN+rVV10", "starting_structure": "a calculated one from the Alexandria database"}, "values": {"sites": {"Au": {"Vzz_1e21_V_per_m2": -39.8, "asymmetry": 0.6, "Vzz_axis": "towards a neighbouring Se", "isotope": "197Au", "quadrupole_coupling_size_MHz": 526, "highest_NQR_line_MHz": 278}, "Ga": {"Vzz_1e21_V_per_m2": -3.57, "asymmetry": 0.73, "isotope": "69Ga", "quadrupole_coupling_size_MHz": 14.8, "highest_NQR_line_MHz": 8.01}, "Se1": {"Vzz_1e21_V_per_m2": 10.6, "asymmetry": 0.42}, "Se2": {"Vzz_1e21_V_per_m2": -20.9, "asymmetry": 0.29}}}, "ground_state": {"method": "r²SCAN+rVV10", "program": "dft", "energy_above_hull_meV_per_atom": 136, "magnetic_order": "none"}, "notes_on_the_results": {"notes": ["By Löwdin's projections in the DFT code, Au's d orbitals hold 9.71 electrons, and dxy + dx²−y² − (dxz + dyz)/2 − dz² is +0.15, with z along the axis of Vzz. These counts move charge from anions to cations, so they compare only between sites with like neighbours, and to about 0.03 electron. A positive imbalance makes Vzz more positive, but uneven p orbitals, which aren't counted, often outweigh it.", "The gradient at Au is less sure than the known error says. Those of linear gold(I) were 11 to 38% too small, and those of square-planar gold(III) up to 1.9 mm/s off, most of all where the measured one is near zero.", "The remaining notes are on the crystal's structure and ground state.", "The crystal's relaxation moved far from the starting structure.", "Another structure of this formula, one from OQMD in space group P4_2/m, lies 55 meV per atom below the crystal."]}, "run_times": {"this_property": ["r²SCAN+rVV10 single point with electric field gradients (8 atoms, 200 k-points): 31 s on 4 vCPUs (Intel Xeon).", "r²SCAN+rVV10 single point (8 atoms, 200 k-points): 78 s on 4 vCPUs (Intel Xeon).", "Together these used 7.3 vCPU-minutes."]}}